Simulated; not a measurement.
{"formula": "Cs2BaPu3O12", "space_group": "P-1", "property": "band gap", "method": {"name": "HSE06, without phonons or spin–orbit coupling", "program": "dft", "known_error": "We have no test on such magnets, and in our tests on four magnetic dioxides of actinides HSE06 missed the measured gap by 0.3 eV on average."}, "notes": ["The least direct gap is taken within one spin.", "Spin–orbit coupling, which is left out, splits a partly filled f shell, and may change this gap markedly.", "Coordinates of k are in the reciprocal axes of the conventional cell.", "The remaining notes are on the crystal's structure and ground state.", "A partly filled 5f shell has several states in r²SCAN, and a calculation can end in one that is up to 0.1 eV per atom above the lowest, with another gap and another ranking of the magnetic orders. An order of the 5f electrons can distort a crystal far more here than it really does: in our tests it strained a cubic one by 3.5%.", "r²SCAN puts the filled 5f levels of plutonium too high and the empty ones too low, so the real gap may be much wider than r²SCAN's, as it was by 1.5 to 2 eV in our tests of three dioxides.", "r²SCAN can choose the wrong magnetic order, or give one to a crystal that really has none."], "caution": "The crystal's structure or ground state is in some doubt; see the notes after the results.", "structure": {"cell": {"a": 7.338, "b": 7.648, "c": 7.683, "alpha": 62.77, "beta": 63.32, "gamma": 63.58}, "sites": [["Cs", "2i", 0.3666, 0.3876, 0.3923], ["Ba", "1a", 0, 0, 0], ["Pu", "1b", 0, 0, 0.5], ["Pu", "1c", 0, 0.5, 0], ["Pu", "1d", 0.5, 0, 0], ["O", "2i", 0.0127, 0.6959, 0.6859], ["O", "2i", 0.1916, 0.9906, 0.5976], ["O", "2i", 0.196, 0.5938, 0.9893], ["O", "2i", 0.2306, 0.2696, 0.8891], ["O", "2i", 0.2429, 0.8872, 0.2594], ["O", "2i", 0.4702, 0.8836, 0.8623]], "relaxed_in": "r²SCAN", "starting_structure": "a calculated one from the Alexandria database"}, "values": {"band_gap_eV": 2.68, "gap_type": "indirect", "valence_top_at": "zone-boundary point k = (0, 0.5, 0)", "conduction_bottom_at": "zone-boundary point k = (0.5, 0.5, 0.5)", "least_direct_gap_eV": 2.74, "least_direct_gap_at": "zone-boundary point k = (0, 0.5, 0)", "band_gap_with_spin_orbit_eV": null}, "ground_state": {"method": "r²SCAN", "program": "dft", "energy_above_hull_meV_per_atom": 1, "band_gap_eV": 1.05, "band_gap_with_spin_orbit_eV": 0.79, "magnetic_order": "ferrimagnetic"}, "notes_on_the_results": {"notes": ["Both edges belong to the majority spin.", "HSE06 with spin–orbit coupling isn't set up here for magnets. The change that the coupling makes in r²SCAN would leave a gap of 2.42 eV, but what it does to this partly filled shell there needn't hold in HSE06.", "The remaining notes are on the crystal's structure and ground state.", "The crystal's relaxation began in space group R-3m with 18 atoms in the primitive cell, and didn't keep that symmetry.", "The ground state's moments on plutonium are the spins alone, without the orbital moments that spin–orbit coupling brings. The real moments on plutonium, and their order, may be quite different, or they may vanish."]}, "run_times": {"this_property": ["HSE06 single point with band energies, 2 runs (18 atoms, 3×3×3 k-mesh, bands at 7 k-points, spin-polarised): 8.5 to 8.8 min each on 16 vCPUs (AMD EPYC).", "PBEsol+U single point, 2 runs (18 atoms, 12 k-points, spin-polarised): 32 to 68 s each on 4 vCPUs (Intel Xeon).", "PBEsol+U search for the lowest filling of the orbitals (18 atoms, 12 k-points, spin-polarised, light settings): 2.0 min on 4 vCPUs (Intel Xeon).", "Together these used 4.9 vCPU-hours."]}}